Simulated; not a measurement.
{"formula": "CaGdCuTe3", "space_group": "Cmcm", "property": "a calculation that gave no result", "of": {"calculation": "magnetocrystalline anisotropy", "settings": {"functional": "r2SCAN", "self-consistent": true}}, "method": {"name": "magnetocrystalline anisotropy, for the crystal as relaxed in r²SCAN+rVV10", "program": "dft"}, "notes": ["The remaining notes are on the crystal's structure and ground state.", "Without spin–orbit coupling, a narrow gap in r²SCAN+rVV10 of a compound of Sb, Te, Hg or Tl can be too wide as well as too narrow.", "With spin–orbit coupling a gap in r²SCAN+rVV10 is usually too narrow, so it needn't be nearer the real one than the gap without.", "r²SCAN+rVV10 can choose the wrong magnetic order, or give one to a crystal that really has none."], "caution": "The crystal's structure or ground state is in some doubt; see the notes after the results.", "structure": {"cell": {"a": 4.248, "b": 14.132, "c": 11.354}, "sites": [["Ca", "4c", 0, 0.2409, 0.25], ["Gd", "4a", 0, 0, 0], ["Cu", "4c", 0, 0.526, 0.25], ["Te", "4c", 0, 0.9127, 0.25], ["Te", "8f", 0, 0.3548, 0.5731]], "relaxed_in": "r²SCAN+rVV10", "starting_structure": "a calculated one from the Alexandria database"}, "ground_state": {"method": "r²SCAN+rVV10", "program": "dft", "energy_above_hull_meV_per_atom": 15, "magnetic_order": "antiferromagnetic", "kind_of_order_is_decided_in_this_method": false}, "notes_on_the_results": {"notes": ["The anisotropy is not settled, since with spin–orbit coupling the moments end in another state. The finest k-mesh has 81 points, with a smearing of 0.05 eV.", "The remaining notes are on the crystal's structure and ground state.", "The magnetic order is undecided, since the lowest states are too close to rank with confidence.", "The gap depends on the order: in r²SCAN+rVV10 and on the same k-points, another state, with a net moment of 7.0 μB per formula unit, has a gap that is 0.22 eV narrower."]}, "run_times": {"this_calculation": ["r²SCAN single point with force-theorem magnetic anisotropy, stopped by an error, 3 runs (12 atoms, 81 k-points, spin-polarised): 75 s to 2.3 min each on 16 vCPUs (Intel Xeon), summing to 5.8 min.", "r²SCAN single point (12 atoms, 81 k-points, spin-polarised): 38 s on 16 vCPUs (Intel Xeon).", "pymatgen, Ewald sums of magnetic dipoles: 1 s on 4 vCPUs (Intel Xeon).", "r²SCAN+SOC single point, 2 runs (12 atoms, 81 k-points): 1.9 to 40 min each on 16 vCPUs.", "Together these used 13 vCPU-hours."]}}